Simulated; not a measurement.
{"material": "amorphous Hf₆₇Sc₃₃ oxide", "nominal_atomic_percent": {"Hf": 23.63, "O": 64.73, "Sc": 11.64}, "how_its_cells_were_made": "The learned potential PET-MAD-S 1.6 cooled 6 melts of about 102 atoms (starting temperature 4200 to 4500 K) at 94 to 280 K/ps, with its pressure corrected to DFT's, to 45% of their starting temperature, and then to 300 K in a few ps. VASP, in r²SCAN+rVV10 without spin, then relaxed each glass's atoms and volume at 0 K. Springs kept the hot anions from pairing. So fast a quench leaves more disorder than a real glass has, and the composition may really crystallise or unmix.", "cell": "Number 5 of 6. One cell's values scatter about the glass's.", "atoms_in_the_cell": {"Hf": 24, "O": 66, "Sc": 12}, "structure": {"method": "A learned potential's quench, last relaxed in r²SCAN+rVV10 by our DFT code.", "cubic_cell_side_angstrom": 10.796, "positions_angstrom": {"Hf": [[1.96, 5.61, 7.47], [3.39, 7.62, 5.39], [4.39, 2.6, 5.8], [8.69, 3.94, 0.37], [2.2, 2.41, 0.97], [10.01, 0.67, 0.89], [9.6, 6.05, 4.45], [9.23, 5.81, 8.3], [2.44, 5.08, 3.67], [3.08, 10.64, 6.44], [3.53, 7.46, 1.76], [6.38, 3.33, 8.74], [5.35, 0.28, 8.75], [0.96, 8.83, 3.38], [6.2, 6.83, 10.37], [3.64, 4.64, 9.84], [8.56, 9.11, 8.79], [6.95, 9.53, 1.11], [10.62, 3.11, 3.14], [6.31, 7.08, 4.06], [4.72, 10.25, 3.59], [0.23, 8.72, 6.67], [5.57, 4.65, 1.95], [1.74, 1.53, 8.61]], "O": [[9.0, 2.3, 1.99], [0.27, 2.15, 4.88], [6.05, 10.79, 10.58], [6.18, 2.84, 2.32], [8.09, 7.49, 4.96], [8.36, 3.97, 8.86], [1.67, 3.73, 2.38], [2.78, 1.87, 6.91], [9.02, 3.77, 4.31], [9.88, 4.76, 1.96], [3.74, 0.75, 4.68], [9.32, 10.01, 7.09], [0.37, 9.7, 1.61], [5.86, 3.67, 6.79], [6.35, 2.11, 4.85], [5.58, 5.08, 9.29], [7.23, 8.33, 2.73], [5.07, 0.77, 6.79], [10.45, 9.62, 4.74], [7.77, 8.31, 10.57], [5.95, 0.28, 2.3], [0.16, 4.84, 7.66], [2.88, 9.47, 2.52], [2.23, 7.23, 3.66], [4.22, 8.97, 6.77], [1.15, 10.55, 7.18], [1.89, 6.2, 1.5], [10.77, 7.06, 5.64], [3.68, 3.64, 4.32], [3.49, 0.95, 1.15], [0.49, 4.78, 4.44], [7.53, 7.02, 8.41], [2.1, 3.15, 9.89], [6.8, 9.69, 7.9], [3.29, 10.57, 8.71], [10.28, 7.37, 2.94], [4.07, 3.54, 0.88], [5.01, 7.81, 9.01], [2.15, 9.3, 5.13], [4.59, 8.24, 3.75], [6.79, 5.19, 3.73], [4.49, 6.01, 0.49], [2.53, 6.24, 9.31], [9.87, 2.43, 10.46], [8.7, 2.21, 6.53], [4.8, 2.16, 9.4], [7.09, 1.41, 8.26], [7.01, 2.85, 10.69], [0.67, 1.51, 2.04], [4.35, 5.89, 3.02], [2.75, 5.75, 5.64], [1.16, 0.75, 10.44], [0.04, 2.02, 7.73], [5.38, 8.22, 1.0], [7.1, 5.42, 0.86], [3.33, 4.27, 7.85], [9.17, 10.7, 9.88], [2.01, 7.72, 7.27], [6.37, 9.9, 4.82], [8.76, 5.17, 6.33], [8.52, 10.53, 2.03], [5.32, 6.82, 5.8], [9.69, 5.66, 10.31], [2.74, 8.47, 0.05], [10.09, 7.8, 8.3], [8.52, 0.53, 4.63]], "Sc": [[10.76, 6.33, 1.17], [2.19, 10.19, 0.77], [8.4, 9.38, 4.02], [7.08, 0.66, 6.18], [7.31, 3.9, 5.35], [7.49, 1.51, 3.12], [10.23, 3.54, 6.18], [9.07, 1.79, 8.71], [10.18, 0.7, 5.86], [6.01, 7.94, 7.29], [3.12, 8.28, 8.94], [5.38, 1.77, 0.74]]}}, "density": {"method": "The volume that VASP's r²SCAN+rVV10 gave after the learned potential's quench.", "known_error": "It was 4% from the measured density (root mean square) in 45 oxide glasses and dense films.", "g_per_cm3": 7.76}, "thermal_conductivity": {"method": "Calculated by the harmonic theory of Allen and Feldman, in r²SCAN+rVV10 without spin, by our plane-wave PAW DFT code. That relaxed the cell's atoms again at its volume, to 0.003 eV/Å, and found its force constants by perturbation theory, at 500 eV and Γ. They were interpolated to 4×4×4 wavevectors, with the long-ranged forces of the Born charges. A mode's diffusivity sums its couplings to the others by the heat flux, and we gave that sum's delta function a Gaussian's standard deviation of 1.1 meV, which is four spacings of the lower half of the modes. The modes have Bose–Einstein statistics, and the structure is frozen at every temperature. Anharmonicity, the long free paths of sound waves, any electrons' heat and a film's interfaces are left out.", "known_error": "It usually reads low, and it failed its check on films. For about 55 bulk oxide glasses at room temperature, it gave a median 0.8 of the measured value, and 0.65 to 1.1 for eight in ten. About a quarter of those were measured as diffusivities, which we multiplied by our own heat capacities. For 19 oxide and nitride films the median was 0.8 too, but that range was 0.5 to 1.6, and it predicted the changes between one laboratory's films no better than assuming none. In–Zn and In–Ga–Zn oxides read 0.45 to 0.75, and no oxide of Hf or Zr could be checked. Other temperatures are nearly unchecked, and the cold values can be much lower still, as Si₃N₄'s was at 100 K.", "cautions": ["Some of these results are doubtful; see the notes after them."], "at_300_k_w_per_m_k": 0.863, "along_x_y_and_z_at_300_k_w_per_m_k": [0.831, 0.891, 0.867], "by_temperature_w_per_m_k": {"100 K": 0.408, "150 K": 0.576, "200 K": 0.704, "250 K": 0.797, "300 K": 0.863, "400 K": 0.945, "500 K": 0.99, "600 K": 1.02}, "notes_on_the_results": {"cautions": ["In this cell, some interpolated modes away from Γ are imaginary, and are left out."]}}, "dielectric_response": {"method": "Perturbation theory in r²SCAN+rVV10 by our DFT code, on a shifted 2×2×2 mesh, with the ions' part from the harmonic modes at Γ. One soft mode can dominate that part in a cell.", "known_error": "These weren't themselves checked against measurements. In 356 oxide cells both constants were a median 2% above those of a method in VASP, whose static constant erred by about 25% against measured oxides. That one was 1.6 to 1.8 times too high for five of nine films with much La or Zr, and only 0.4 to 0.6 of the four highest measured constants, those of Nb₂O₅, SrTa₂O₆, LaLuO₃ and a bismuth borate.", "electronic_dielectric_constant": 4.34, "static_dielectric_constant": 19.8, "mean_born_charges_e": {"Hf": 4.96, "O": -2.48, "Sc": 3.72}}, "notes_on_the_results": {"remarks": ["2 of the 6 melts showed Bragg peaks at first, and ended amorphous only when cooled again, faster."]}, "run_times": ["r²SCAN+rVV10 relaxation, perturbation theory with a field and Allen–Feldman sums in our DFT code (102 atoms): 842 s on 16 vCPUs (AMD EPYC)."]}